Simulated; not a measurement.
{"formula": "LiMn(SO4)(OH)", "space_group": "P2_1/c", "property": "Bader charges", "method": {"name": "r²SCAN+U (U = 1.7 eV on Mn), with Bader's analysis of the density", "program": "our DFT code", "known_error": "In our tests on over 100 crystals, our DFT code's and VASP's mean charges of an element differed by 0.01 e in the median, and by about 0.3 e at most, in perchlorates, where our DFT code's match a calculation with all the electrons."}, "notes": ["Sites are numbered by element in the order of the structure's list, and are given only where an element's atoms differ by 0.05 e or more.", "A Bader charge is not an oxidation state: in a salt it's usually smaller, and in an alloy it also counts how the atoms share the space.", "Our own script averages the atoms' charges, and gives any maximum of the density on a bond between two like atoms of a non-metal or metalloid to those atoms.", "The remaining notes are on the crystal's structure and ground state.", "In our tests on oxides of divalent Mn or Ni, the gap in r²SCAN with a U was mostly too narrow, by up to 1.8 eV.", "r²SCAN+U can choose the wrong magnetic order, or give one to a crystal that really has none."], "values": {"mean_charges_e": {"Li": 0.91, "Mn": 1.59, "H": 0.6, "S": 4.09, "O": -1.44}, "charges_of_unlike_sites_e": {"O1": -1.48, "O2": -1.45, "O3": -1.46, "O4": -1.45, "O5": -1.35}, "mean_basin_volumes_Å3": {"Li": 3.2, "Mn": 10.4, "H": 1.9, "S": 3.4, "O": 15.3}}, "structure": {"cell": {"a": 9.669, "b": 5.541, "c": 7.576, "beta": 109.87}, "sites": [["Li", "4e", 0.078, 0.0644, 0.3154], ["Mn", "4e", 0.4392, 0.2327, 0.371], ["H", "4e", 0.3249, 0.5039, 0.0927], ["S", "4e", 0.2055, 0.5643, 0.5094], ["O", "4e", 0.0961, 0.0831, 0.8662], ["O", "4e", 0.1522, 0.6866, 0.0057], ["O", "4e", 0.2324, 0.0429, 0.1979], ["O", "4e", 0.3471, 0.5627, 0.4703], ["O", "4e", 0.4218, 0.0691, 0.6241]], "relaxed_in": "r²SCAN+U (U = 1.7 eV on Mn)", "starting_structure": "a measured one from the Crystallography Open Database"}, "ground_state": {"method": "r²SCAN+U", "program": "our DFT code", "energy_above_hull_meV_per_atom": 0, "magnetic_order": "antiferromagnetic"}, "run_times": {"this_property": ["Our DFT code, r²SCAN+U single point with Bader charges (36 atoms, 100 k-points, spin-polarised): 79 s on 16 vCPUs (AMD EPYC)."]}}